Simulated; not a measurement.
{"formula": "Rb3CrNp2S6", "space_group": "C2/m", "property": "a calculation that gave no result", "of": {"calculation": "an absorption spectrum", "settings": {"gap": "HSE06", "wavelength": 589, "thickness": 500}}, "method": {"name": "an absorption spectrum, for the crystal as relaxed in r²SCAN+rVV10", "program": "dft"}, "notes": ["The remaining notes are on the crystal's structure and ground state.", "A partly filled 5f shell has several states in r²SCAN, and a calculation can end in one that is up to 0.1 eV per atom above the lowest, with another gap and another ranking of the magnetic orders.", "The ground state's moments on neptunium are the spins alone, without the orbital moments that spin–orbit coupling brings. The real moments on neptunium, and their order, may be quite different, or they may vanish.", "The ground state's two gaps alone don't show whether spin–orbit coupling has inverted the bands.", "Without a U, the gap in r²SCAN+rVV10 of a compound with moments on an open d shell can be several times too narrow.", "With spin–orbit coupling a gap in r²SCAN+rVV10 is usually too narrow, unless the bands are inverted, so it needn't be nearer the real one than the gap without.", "r²SCAN+rVV10 can choose the wrong magnetic order, or give one to a crystal that really has none."], "structure": {"cell": {"a": 6.988, "b": 11.916, "c": 7.91, "beta": 106.65}, "sites": [["Rb", "2a", 0, 0, 0], ["Rb", "4g", 0, 0.3295, 0], ["Cr", "2d", 0, 0.5, 0.5], ["Np", "4h", 0, 0.1691, 0.5], ["S", "4i", 0.2598, 0, 0.6878], ["S", "8j", 0.2174, 0.3471, 0.6886]], "relaxed_in": "r²SCAN+rVV10", "starting_structure": "a calculated one from the Alexandria database"}, "ground_state": {"method": "r²SCAN+rVV10", "program": "dft", "energy_above_hull_meV_per_atom": 57, "magnetic_order": "antiferromagnetic"}, "notes_on_the_results": {"notes": ["The electrons settled in another state when the spectrum was calculated."]}, "run_times": {"this_calculation": ["r²SCAN+rVV10 single point with independent-particle optics (24 atoms, 96 k-points, 1 k-point for the optics, 89 empty bands, spin-polarised): 2.1 min on 16 vCPUs (AMD EPYC)."]}}